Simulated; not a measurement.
{"formula": "Cu2HgGeS4", "space_group": "Pmn2_1", "property": "point defect", "of": {"defect": "Cu vacancy"}, "method": {"name": "DD-RSH-CAM supercell at one k-point, with the atoms held where r²SCAN left them after a search in PBEsol, and corrected for its size", "program": "VASP 6.6.1, with our DFT code for the band gap and the permittivities, and pydefect 0.10.1 for the correction", "known_error": "This sort of defect wasn't checked systematically, but donors' levels deeper than 0.1 eV were 0.4 eV from measured ones on average, and anion vacancies' 0.2 eV."}, "notes": ["Those differ slightly, which adds to the error of any difference between the runs, and can by itself fail a check.", "A shallow level's depth isn't the hybrid's own, since the model takes its mass and permittivity from the study in r²SCAN.", "The remaining notes are on the crystal's structure and ground state.", "r²SCAN puts Cu's and Ag's filled d levels too high, so such a compound's gap is typically 0.6 to 1.1 eV too narrow, and can close."], "caution": "Some of these results are doubtful; see the notes after them.", "structure": {"cell": {"a": 7.704, "b": 6.544, "c": 6.316}, "sites": [["Cu", "4b", 0.2495, 0.1698, 0], ["Hg", "2a", 0, 0.3448, 0.4947], ["Ge", "2a", 0, 0.6776, 0.0033], ["S", "2a", 0, 0.3432, 0.091], ["S", "2a", 0, 0.7088, 0.6479], ["S", "4b", 0.2297, 0.8446, 0.1382]], "relaxed_in": "r²SCAN", "starting_structure": "a calculated one from the Materials Project"}, "values": {"host_band_gap_eV": 1.59, "stable_charges": [0, -1], "transition_levels": [{"charges": "0/-1", "above_valence_band_eV": 0.05, "below_conduction_band_eV": 1.54, "kind": "shallow acceptor"}]}, "ground_state": {"method": "r²SCAN", "program": "our DFT code", "energy_above_hull_meV_per_atom": 1, "magnetic_order": "none"}, "notes_on_the_results": {"notes": ["Charges from +1 to −1 were calculated, in a supercell of 64 atoms whose images lie 11.9 Å apart. There, at one mean-value k-point, away from Γ, VASP relaxed six defect structures with PBEsol, and then, with r²SCAN, the best at each charge that the defect held. A relaxation stops, often at its first step in the second functional, once it is predicted to gain under 4 meV more in the first or 8 meV in the second, and that gain is counted. One that runs out of steps may have up to 50 meV left. The size correction (after Kumagai and Oba) uses a static permittivity of 11.6 to 15.2 by axis, from our DFT code's perturbation theory with r²SCAN. That functional gives this crystal a direct gap of only 0.36 eV, so the permittivity is a rough one, from a coarse k-mesh that avoids the points of high symmetry.", "VASP then ran DD-RSH-CAM on two of the defect's structures and on the perfect cell, with the atoms held. Those are the states that were stable in r²SCAN or might become so, and the hybrid hasn't tested any other charge. The valence-band top is the perfect cell's highest level, moved by r²SCAN's step from its k-point to the true top, and the gap of 1.6 eV is DD-RSH-CAM's by our DFT code. These values leave out spin–orbit coupling, which narrows the ground state's gap by 0.02 eV. DD-RSH-CAM's share of exact exchange falls from 100% at short range to 10% at long range, which is the inverse of the crystal's electronic permittivity, and is half way between at 0.4 Å. In our tests DD-RSH-CAM gives Cu₂O its measured gap, but makes those of CuCl, CuBr and CuI 0.5 to 0.8 eV too wide.", "As the Fermi level rises through the gap, the defect's charge goes from 0 to −1. (0/−1) is shallow: no deeper state of its hole was found, and a hydrogen-like model with a calculated band mass of 0.66 free-electron masses binds it by roughly 0.051 eV. No positive state was found to be stable in the gap.", "Counting from the valence-band top, the study from r²SCAN's energies, in HSE06's gap of 1.2 eV, has (0/−1) shallow, about 0.051 eV from the valence-band top by a hydrogen-like model.", "At a charge of −1, its 4 nearest S (at first 2.30 Å away) move about 0.05 Å inwards.", "In DD-RSH-CAM some of the charge is in a band at a charge of 0, so that state is left out.", "These further numbers aren't settled. A state at a charge of 0 isn't counted, since some of the charge is in a band. If it is counted, then by DD-RSH-CAM's own states, at 0 and −1, (0/−1) lies 0.15 eV above the valence-band top. The energy of so spread a hole depends on the cell. At its one k-point, the perfect crystal's highest filled level lies 0.14 eV below the valence-band top, and the hole gains up to 0.18 eV by exchange with itself.", "Another form of this crystal is 2 meV per atom lower, so this one may be unstable to a distortion that this supercell can't hold."]}, "run_times": {"this_property": ["Our DFT code, r²SCAN DFPT permittivity and Born charges with their ground state (16 atoms, 120 k-points, further k-points of its own for the field's response): 2.3 min on 16 vCPUs (AMD EPYC).", "Our DFT code, RPA@r²SCAN dielectric matrix at one q-point with its ground state (16 atoms, 2 k-points, 1,328 empty bands, 150 eV screening cutoff): 35 s on 16 vCPUs (AMD EPYC).", "Our DFT code, DD-RSH-CAM single point (16 atoms, 54 k-points): 4.4 min on 16 vCPUs (AMD EPYC).", "Our DFT code, DD-RSH-CAM's screened stand-in single point with band energies (16 atoms, 54 k-points, bands at 1 k-point): 3.9 min on 16 vCPUs (AMD EPYC).", "Our DFT code, r²SCAN single point (16 atoms, 36 k-points): 14 s on 4 vCPUs (AMD EPYC).", "Our DFT code, HSE06 single point with band energies (16 atoms, 54 k-points, bands at 1 k-point): 3.7 min on 16 vCPUs (AMD EPYC).", "Our DFT code, r²SCAN single point with band energies (16 atoms, 64 k-points, bands at 4 k-points): 24 s on 4 vCPUs (AMD EPYC).", "Our DFT code, r²SCAN DFPT permittivity and Born charges with their ground state (16 atoms, 36 k-points): 5.1 min on 16 vCPUs (AMD EPYC).", "Our DFT code, r²SCAN DFPT Γ-point phonons with their ground state (16 atoms, 36 k-points): 39 min on 16 vCPUs (AMD EPYC).", "pydefect, finite-size charge corrections, 6 runs: 2 to 3 s each on 4 vCPUs, summing to 13 s.", "Its runs, timed or not, include those on the perfect crystal, and the semilocal search for the defect's structures."]}}